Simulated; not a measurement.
{"material": "amorphous SiO₂/largely crystalline HfO₂ with an oxide layer of 75% Al and 25% Li", "family": "dipole layers between amorphous silica and largely crystalline hafnia", "design": {"dopant": "Al", "codopant": "Li", "share": 25}, "added_cations_1e14_per_cm2": {"Al": 5.44, "Li": 1.81}, "method": "Learned potentials made this structure. NEP89 quenched the two films, and PET-MAD relaxed them, and then, with every mass set to 25 u, melted the middle of the stack at 5000 K, held it at 3200 K for 4.5 ps, cooled it to 1400 K in 9 ps and then to 100 K, and relaxed it. r²SCAN at 500 eV (PAW, Γ point, dipole correction) then relaxed it for up to 12 steps, towards 0.12 eV/Å. Atoms tagged 0 stayed where the potentials put them, and those tagged 2 moved as one body. The undoped stacks' and crystalline oxides' values were calculated beforehand in the DFT code, with the same PAW files. A threshold shift is the vacuum step of a blank, which is the same stack with a layer of HfO₂, less this stack's.", "check_against_measurements": "This method missed its check: for six elements, differences between mean shifts were 0.32 V off, where 0.25 was allowed and predicting no change gives 0.44. That supports a large change's direction, and not its size. The other quantities are unchecked. Measured with Al alone, in other stacks: +40 mV for each 10¹⁴/cm² (Suarez-Segovia et al., IEEE Electron Device Letters), and +0.12 V for 0.56 nm of its oxide (Zheng et al., IEEE Transactions on Electron Devices, 2022). No measured shift was compared for Li.", "limits": "There is no silicon channel, gate metal or fixed charge, and the layer was put at the interface by hand. The potentials have no explicit long-range electrostatics. PET-MAD's energies favour large dipoles more than r²SCAN's do, so it probably exaggerates differences between layers. The slab's free faces can set its gap. The melt's height is fixed by an assumed volume for each oxide, which the added thickness mostly repeats.", "note": "This is one small glass. Its step scatters from glass to glass by 0.6 to 1.2 V, depending on the layer, so only the mean of many is a prediction. A state's shares are as the DFT code divides it among the atoms, and another division would give other shares.", "zero_of_the_shifts": "The blank only adds HfO₂ to HfO₂, which should shift nothing, yet its vacuum step lies 0.26 ± 0.05 V from that of the stack with no layer, for an unknown cause. So the zero of these shifts is unsure by about that much, and those from the blank were mostly more negative than the measured ones.", "threshold_shift_of_all_cells_V": {"mean": -0.305, "standard_error": 0.081, "cells": 128, "mean_from_the_stack_with_no_layer": -0.041}, "r2SCAN": {"vacuum_step_hafnia_less_silica_eV": -2.006, "slab_gap_eV": 3.713, "highest_filled_state_shares": {"O": 0.95, "Si": 0.01, "Hf": 0.02, "Al": 0.02, "Li": 0.0}, "lowest_empty_state_shares": {"O": 0.44, "Si": 0.0, "Hf": 0.55, "Al": 0.0, "Li": 0.0}, "threshold_shift_V": 1.03, "largest_force_left_eV_per_angstrom": 0.057, "dopants": {"Al": {"effective_coordination_number": 3.85, "oxygen_bond_angstrom": 1.774, "share_of_its_oxygens_on_Si": 0.53, "share_of_its_oxygens_on_Hf": 0.47}, "Li": {"effective_coordination_number": 3.02, "oxygen_bond_angstrom": 1.985, "share_of_its_oxygens_on_Si": 0.17, "share_of_its_oxygens_on_Hf": 1.0}}, "Si_O_Si_bridges": 40, "oxygens_on_one_Si": 16, "O_O_bonds": 0}, "structure_from_the_learned_potentials": {"cell_angstrom": [10.5, 10.5, 28.0], "elements": "O O O O O O Si O Si Si Si O O O O O Si Si Si O O O O O O Si Si Si O O O Si O O O O Si O O O O Si O O O O Si Si O O Si Si O O Si O O O O O Si Si Si Si O O O Si O O O Si O O Hf O O Hf O Hf O O O Hf O Hf O O O O Hf O Hf Hf Hf Hf O O O O O O Hf O O O Hf O Hf O O O O Hf O O Hf Hf O O O Hf O O Hf O Hf O O O Hf Hf O O O Hf Hf O O O O Hf O O Al O Al Al O Al O O O O O O Li Li O O Al Al", "tags": "101110011011010001010010011000100001011110010000100011110011111001010101211122122221221112212111211211222111121122221212211221122111221221112221111111111111111111", "positions_angstrom": [[8.007, 2.702, 9.644], [5.072, 6.774, 6.302], [4.232, 3.76, 10.078], [0.385, 5.79, 12.205], [10.344, 8.594, 15.843], [7.881, 7.636, 5.965], [1.552, 8.604, 6.308], [0.037, 1.929, 12.939], [3.929, 5.296, 9.672], [4.148, 9.952, 6.14], [7.971, 9.319, 10.825], [5.131, 6.365, 9.93], [2.979, 3.093, 6.21], [2.758, 6.142, 13.153], [3.766, 5.393, 8.032], [9.77, 1.144, 8.397], [4.413, 2.364, 6.441], [5.92, 2.935, 13.239], [8.202, 1.289, 8.801], [5.639, 6.807, 14.751], [1.189, 4.68, 7.791], [5.832, 3.13, 6.133], [1.559, 8.035, 11.615], [2.469, 7.542, 7.172], [9.342, 5.638, 5.244], [9.019, 9.504, 15.778], [3.943, 2.407, 10.972], [9.357, 4.074, 5.691], [6.7, 7.83, 8.157], [0.802, 9.751, 7.171], [0.667, 6.959, 9.602], [0.252, 5.694, 8.652], [4.373, 0.968, 5.593], [9.897, 6.681, 7.652], [2.63, 5.498, 5.709], [7.51, 5.493, 9.683], [3.447, 0.871, 8.594], [9.464, 8.644, 10.91], [0.853, 9.761, 9.68], [8.692, 4.084, 11.739], [1.226, 5.988, 15.316], [7.42, 2.819, 6.413], [1.883, 1.278, 8.411], [5.968, 9.698, 17.87], [0.444, 3.66, 5.603], [4.423, 2.023, 8.029], [1.805, 4.212, 6.334], [0.62, 0.262, 8.41], [7.512, 10.048, 12.147], [3.784, 10.035, 7.733], [9.432, 7.019, 6.112], [6.34, 7.835, 6.579], [5.275, 2.295, 11.921], [9.921, 4.631, 9.53], [6.612, 6.889, 9.548], [2.668, 5.755, 10.592], [8.34, 2.939, 5.005], [7.462, 1.465, 7.346], [3.634, 4.875, 15.381], [3.877, 0.977, 10.149], [6.702, 5.785, 14.001], [2.35, 5.24, 14.427], [1.831, 6.423, 11.834], [3.541, 6.37, 6.757], [8.438, 3.956, 7.089], [7.812, 10.44, 9.603], [2.795, 9.296, 5.435], [8.468, 4.216, 10.076], [5.598, 9.187, 6.015], [7.039, 8.006, 10.616], [0.24, 7.899, 5.568], [0.486, 8.372, 10.424], [7.779, 3.111, 20.977], [3.954, 6.821, 17.144], [5.276, 5.487, 16.501], [1.394, 5.474, 18.18], [7.778, 10.112, 20.978], [3.94, 1.357, 21.474], [0.11, 2.86, 18.432], [1.275, 6.606, 22.569], [7.822, 1.359, 22.934], [10.307, 6.608, 21.176], [10.306, 3.108, 21.178], [1.731, 3.776, 19.053], [2.569, 4.857, 22.946], [1.275, 3.106, 22.57], [3.772, 8.56, 19.337], [9.345, 4.235, 14.209], [9.041, 1.213, 19.377], [7.822, 4.858, 22.932], [6.529, 3.106, 22.564], [1.315, 7.94, 18.285], [9.192, 4.857, 21.462], [8.335, 3.091, 18.748], [5.799, 8.482, 16.151], [7.699, 10.227, 18.791], [0.129, 1.357, 22.99], [2.918, 3.006, 17.81], [9.14, 4.896, 19.406], [5.383, 1.356, 22.995], [7.729, 8.577, 15.884], [1.27, 2.016, 15.982], [1.275, 10.106, 22.57], [0.128, 4.858, 22.992], [2.529, 6.61, 20.988], [9.149, 5.918, 16.965], [5.037, 3.053, 18.764], [3.788, 4.827, 19.39], [3.227, 2.766, 15.741], [10.305, 10.106, 21.179], [9.075, 10.437, 17.187], [6.686, 1.812, 18.597], [5.053, 10.106, 21.182], [6.529, 6.605, 22.563], [2.57, 1.36, 22.947], [5.382, 8.355, 22.995], [3.797, 10.275, 18.051], [9.192, 1.357, 21.462], [5.134, 3.552, 16.874], [2.527, 3.111, 20.987], [7.78, 6.61, 20.977], [7.87, 6.369, 18.752], [4.232, 1.168, 16.582], [2.57, 8.359, 22.944], [3.942, 8.356, 21.473], [8.51, 8.331, 19.173], [2.908, 6.809, 18.783], [5.382, 4.856, 22.995], [7.821, 8.358, 22.932], [8.477, 3.057, 16.758], [0.316, 1.195, 17.368], [0.405, 6.942, 16.806], [0.128, 8.355, 22.992], [5.053, 3.106, 21.182], [6.451, 6.913, 17.457], [6.529, 10.105, 22.564], [9.193, 8.356, 21.462], [6.089, 4.564, 13.085], [4.152, 1.309, 19.386], [3.926, 9.315, 16.094], [5.054, 6.606, 21.181], [3.94, 4.856, 21.474], [2.527, 10.113, 20.988], [1.794, 0.184, 18.15], [7.336, 0.223, 13.688], [2.576, 2.523, 11.754], [4.239, 0.261, 15.02], [8.718, 4.524, 15.855], [5.882, 10.188, 14.605], [9.342, 5.428, 12.827], [5.148, 2.516, 14.572], [7.059, 4.958, 15.408], [7.987, 6.427, 13.3], [8.805, 0.069, 14.61], [2.003, 3.677, 14.133], [2.942, 1.153, 14.214], [6.459, 2.394, 16.112], [1.339, 9.478, 19.494], [7.427, 2.12, 13.416], [6.678, 4.551, 18.725], [9.108, 2.804, 13.09], [1.733, 2.136, 13.211]]}, "structure_after_r2SCAN": {"cell_angstrom": [10.5, 10.5, 28.0], "elements": "O O O O O O Si O Si Si Si O O O O O Si Si Si O O O O O O Si Si Si O O O Si O O O O Si O O O O Si O O O O Si Si O O Si Si O O Si O O O O O Si Si Si Si O O O Si O O O Si O O Hf O O Hf O Hf O O O Hf O Hf O O O O Hf O Hf Hf Hf Hf O O O O O O Hf O O O Hf O Hf O O O O Hf O O Hf Hf O O O Hf O O Hf O Hf O O O Hf Hf O O O Hf Hf O O O O Hf O O Al O Al Al O Al O O O O O O Li Li O O Al Al", "tags": "101110011011010001010010011000100001011110010000100011110011111001010101211122122221221112212111211211222111121122221212211221122111221221112221111111111111111111", "positions_angstrom": [[8.01, 2.711, 9.638], [5.072, 6.774, 6.302], [4.272, 3.78, 10.037], [0.437, 5.832, 12.187], [10.392, 8.749, 15.766], [7.881, 7.636, 5.965], [1.552, 8.604, 6.308], [0.083, 2.031, 12.916], [3.95, 5.311, 9.66], [4.148, 9.952, 6.14], [7.981, 9.325, 10.825], [5.139, 6.386, 9.92], [2.979, 3.093, 6.21], [2.834, 6.245, 13.101], [3.766, 5.393, 8.032], [9.77, 1.144, 8.397], [4.413, 2.364, 6.441], [5.956, 3.032, 13.191], [8.202, 1.289, 8.801], [5.69, 6.915, 14.695], [1.189, 4.68, 7.791], [5.832, 3.13, 6.133], [1.586, 8.076, 11.579], [2.469, 7.542, 7.172], [9.342, 5.638, 5.244], [9.058, 9.644, 15.711], [3.971, 2.446, 10.946], [9.357, 4.074, 5.691], [6.7, 7.83, 8.157], [0.802, 9.751, 7.171], [0.672, 6.964, 9.595], [0.252, 5.694, 8.652], [4.373, 0.968, 5.593], [9.897, 6.681, 7.652], [2.63, 5.498, 5.709], [7.519, 5.511, 9.68], [3.447, 0.871, 8.594], [9.464, 8.631, 10.892], [0.849, 9.77, 9.675], [8.72, 4.132, 11.721], [1.276, 6.126, 15.237], [7.42, 2.819, 6.413], [1.883, 1.278, 8.411], [6.01, 9.831, 17.81], [0.444, 3.66, 5.603], [4.423, 2.023, 8.029], [1.805, 4.212, 6.334], [0.62, 0.262, 8.41], [7.566, 10.07, 12.153], [3.784, 10.035, 7.733], [9.432, 7.019, 6.112], [6.34, 7.835, 6.579], [5.313, 2.359, 11.888], [9.926, 4.63, 9.523], [6.618, 6.906, 9.547], [2.688, 5.774, 10.565], [8.34, 2.939, 5.005], [7.462, 1.465, 7.346], [3.686, 5.02, 15.36], [3.884, 0.997, 10.152], [6.741, 5.886, 13.941], [2.418, 5.366, 14.381], [1.873, 6.472, 11.796], [3.541, 6.37, 6.757], [8.438, 3.956, 7.089], [7.818, 10.442, 9.605], [2.795, 9.296, 5.435], [8.472, 4.228, 10.065], [5.598, 9.187, 6.015], [7.029, 8.028, 10.618], [0.24, 7.899, 5.568], [0.49, 8.38, 10.409], [7.78, 3.271, 20.918], [4.05, 6.976, 17.11], [5.349, 5.611, 16.467], [1.431, 5.625, 18.094], [7.78, 10.272, 20.919], [3.942, 1.518, 21.416], [0.153, 2.998, 18.374], [1.276, 6.767, 22.511], [7.824, 1.52, 22.876], [10.308, 6.769, 21.117], [10.307, 3.268, 21.119], [1.759, 3.935, 18.978], [2.571, 5.017, 22.887], [1.276, 3.267, 22.511], [3.786, 8.716, 19.285], [9.392, 4.329, 14.17], [9.074, 1.364, 19.317], [7.823, 5.019, 22.874], [6.531, 3.266, 22.506], [1.378, 8.091, 18.176], [9.194, 5.018, 21.403], [8.376, 3.24, 18.686], [5.835, 8.61, 16.082], [7.736, 10.376, 18.724], [0.13, 1.517, 22.932], [2.957, 3.148, 17.76], [9.168, 5.043, 19.349], [5.384, 1.516, 22.937], [7.769, 8.712, 15.784], [1.31, 2.147, 15.933], [1.277, 10.266, 22.512], [0.13, 5.018, 22.933], [2.53, 6.771, 20.93], [9.199, 6.059, 16.894], [5.072, 3.19, 18.711], [3.808, 4.982, 19.336], [3.292, 2.901, 15.694], [10.306, 10.267, 21.12], [9.104, 10.558, 17.13], [6.723, 1.958, 18.535], [5.054, 10.267, 21.124], [6.53, 6.766, 22.505], [2.571, 1.52, 22.888], [5.383, 8.516, 22.936], [3.836, 10.416, 17.987], [9.194, 1.518, 21.404], [5.182, 3.677, 16.826], [2.529, 3.272, 20.928], [7.781, 6.771, 20.918], [7.921, 6.527, 18.678], [4.291, 1.304, 16.53], [2.571, 8.52, 22.885], [3.943, 8.517, 21.414], [8.554, 8.485, 19.127], [2.951, 6.958, 18.708], [5.384, 5.017, 22.936], [7.823, 8.519, 22.873], [8.516, 3.193, 16.708], [0.351, 1.333, 17.307], [0.454, 7.084, 16.716], [0.129, 8.516, 22.933], [5.055, 3.267, 21.124], [6.53, 7.061, 17.38], [6.531, 10.266, 22.506], [9.194, 8.517, 21.403], [6.115, 4.663, 13.035], [4.182, 1.452, 19.328], [3.957, 9.45, 16.047], [5.055, 6.766, 21.122], [3.942, 5.017, 21.415], [2.529, 10.273, 20.929], [1.832, 0.334, 18.091], [7.369, 0.333, 13.647], [2.614, 2.612, 11.73], [4.27, 0.382, 14.971], [8.767, 4.655, 15.8], [5.911, 10.318, 14.556], [9.381, 5.496, 12.775], [5.19, 2.642, 14.533], [7.11, 5.071, 15.35], [8.033, 6.508, 13.233], [8.843, 0.241, 14.572], [2.071, 3.804, 14.09], [2.982, 1.282, 14.185], [6.486, 2.496, 16.091], [1.389, 9.606, 19.41], [7.458, 2.22, 13.36], [6.704, 4.72, 18.649], [9.149, 2.887, 13.073], [1.774, 2.247, 13.19]]}, "run_times": ["melt and quench of 2 cells with the learned potential PET-MAD, 64 runs (162 atoms): 2,732 to 5,122 s each on 4 vCPUs (AMD EPYC, Intel Xeon).", "r²SCAN relaxation, 128 runs (162 atoms): 128 to 1,038 s each on 16 vCPUs (AMD EPYC, Intel Xeon).", "HSE06 single point, 4 runs (162 atoms): 562 to 957 s each on 16 vCPUs (AMD EPYC, Intel Xeon)."]}